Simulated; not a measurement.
{"fragment": "SiF(CH3)3", "formula": "SiC3H9F", "face": "W(110)", "about": "Part of a network of reactions for the thermal atomic layer deposition of W on itself. The slab was cut from the crystal at rev-vdW-DF2's lattice (a = 3.172 Å), and is 6.7 Å thick, with its lowest 50% of atoms held. In rev-vdW-DF2's tests of this slab with Cl, CO and an adatom, a finer k-mesh than the energies' moved an energy of adsorption by up to 0.04 eV (2.1%), a wider cell (where the site was the same) by 0.010 eV (0.5%), and more held layers by 0.02 eV (0.8%), where the percentages are of those energies' mean size.", "method": "Plane-wave PAW DFT. rev-vdW-DF2 made the structures and vibrations, from starts that learned potentials proposed, and r²SCAN+rVV10, optB88-vdW and RPBE are single points on those structures. optB88-vdW is close kin to rev-vdW-DF2, so their agreement shows little, and RPBE has no dispersion, so it binds large fragments too weakly. A star marks what is adsorbed. Each fragment is alone in its cell on a clean face, where a film that grows is crowded and rough. Energies are electronic, with no zero-point energy unless they say so. The slab is W64, with its lowest 32 atoms held, in a cell of 1.14 nm² by 25 Å, with a dipole correction. Its k-mesh is 3×3 for structures and 3×3 for energies, which are extrapolated from a Gaussian smearing of 0.2 eV. Each energy had a search for lower electronic states. rev-vdW-DF2's also tested for a magnet, and the other methods have spin only where it found one. Free molecules and solids were relaxed in rev-vdW-DF2 too, in cells and meshes of their own, and each method has one cutoff for them and the slab. Atoms count as bonded within 1.22 times the sum of their covalent radii plus 0.1 Å, and hollows of different stacking aren't told apart. Wavenumbers are with the slab held still, so by the reduced mass the stretch of a bond to one of its atoms is too low, by up to about half where that atom is much the lighter.", "search": "The learned potential PET-MAD relaxed 112 starts, which were made by bringing the free molecule down onto the face, so a form that lies behind a barrier isn't among them. It then tried 96 changes to the lowest. Another learned potential relaxed 144 more starts. DFT relaxed 5 of the proposed structures.", "known_errors": ["Against 9 binding energies of H, O and small molecules on Ru, Rh and Ir, derived from measurements, the mean absolute error was 0.33 eV (29% of the mean size) in rev-vdW-DF2, 0.49 (43%) in r²SCAN+rVV10, 0.33 (29%) in optB88-vdW and 0.29 (25%) in RPBE. In rev-vdW-DF2, all of them were too strong. RPBE's error is mostly that of NH₃ and two alkanes, which it binds too weakly or not at all. In rev-vdW-DF2, 7 differences between them of over 0.2 eV (0.61 on average) were 25% off, and 100% had the right sign. So rev-vdW-DF2 missed our pass mark (0.2 eV and 25%, with differences under 50% off and 85% right in sign). Trends between faces are barely tested. No measured case had a halogen, a precursor or a large ligand, or was on Mo or a compound.", "A random 75 early fragments were searched again, about three times as hard and from another seed. In rev-vdW-DF2 that found a state over 0.1 eV lower (3% of a mean formation energy) in 6 of them, by at most 0.8 eV. The larger ones among them had had about 50 to 65 starts on PET-MAD, where later ones have 112."], "adsorption_energy_eV": {"reaction": "SiF(CH3)3(g) → SiF(CH3)3*", "rev-vdW-DF2": -0.54, "r²SCAN+rVV10": -0.7, "optB88-vdW": -0.64, "RPBE": 0.2, "range": "0.90 eV, 173% of their mean size (0.16 eV without RPBE)", "signs": "differ, but only by RPBE's"}, "formation_energy_eV": {"reaction": "3 CH4(g) + SiH4(g) + HF(g) → SiF(CH3)3* + 4 H2(g)", "rev-vdW-DF2": -1.24, "r²SCAN+rVV10": -1.44, "optB88-vdW": -1.41, "RPBE": -0.06, "range": "1.38 eV, 133% of their mean size (0.20 eV without RPBE)", "signs": "agree"}, "desorption": {"about": "Whole, by detailed balance with an ideal gas, assuming that every collision sticks with no barrier, on 15 sites a nm². It may react sooner. The adsorbate's atoms vibrate harmonically on a rigid slab, with imaginary modes and those under 50 cm⁻¹ raised to that, which understates the entropy of what is loosely bound.", "°C": [200, 300, 400], "rev-vdW-DF2_zero_point_change_on_adsorbing_eV": 0.01, "free_energy_of_adsorption_at_10_Pa_eV": {"rev-vdW-DF2": [0.64, 0.88, 1.11], "r²SCAN+rVV10": [0.48, 0.72, 0.95], "optB88-vdW": [0.54, 0.78, 1.01]}, "log10_rate_constant_per_s": {"rev-vdW-DF2": [10.8, 11.6, 12.2], "r²SCAN+rVV10": [9.1, 10.2, 10.9], "optB88-vdW": [9.7, 10.7, 11.4], "range": [1.7, 1.4, 1.3]}, "unbound_at_this_structure_or_too_weakly_bound_for_a_rate_in": ["RPBE"]}, "in_rev-vdW-DF2": {"bonded": "F to 1 W", "bonds_to_the_slab_Å": {"F14–W(s)": [2.35]}, "own_bonds_Å": {"C1–Si5": 1.86, "Si5–C6": 1.86, "Si5–C10": 1.86, "Si5–F14": 1.68}, "bader_charge_e": -0.07, "bader_charges_e": {"C1": -0.73, "Si5": 2.91, "C6": -0.76, "C10": -0.76, "F14": -0.89}, "work_function_eV": {"clean": 5.02, "with_it": 4.03}, "d_band_centre_of_the_bonded_atoms_when_clean_eV": 0.0, "largest_move_of_a_slab_atom_Å": 0.06, "wavenumbers_cm-1": "22 30 36 67 74 89 144 162 164 187 194 230 257 269 592 664 672 678 684 745 750 837 845 848 1244 1246 1252 1385 1391 1394 1399 1408 1414 2916 2918 2943 2986 2987 3013 3014 3019 3024", "structure_Å": "C1 0.00 0.00 5.14; H2 -0.34 0.25 6.16; H3 0.01 -1.10 5.04; H4 1.03 0.37 5.03; Si5 -1.12 0.77 3.87; C6 -2.84 0.08 3.89; H7 -3.47 0.53 3.10; H8 -3.33 0.30 4.86; H9 -2.85 -1.01 3.75; C10 -1.07 2.63 3.87; H11 -1.72 3.05 3.09; H12 -0.05 3.01 3.71; H13 -1.43 3.01 4.84; F14 -0.43 0.28 2.41; W(s) -0.51 0.35 0.06"}, "run_times": ["a search for a fragment's poses with the learned potential PET-MAD (78 atoms): 402 s on 16 vCPUs (Intel Xeon).", "relaxations with a learned potential, and not DFT (78 atoms): 12 s on one shared H100.", "rev-vdW-DF2 relaxation of a slab, 6 runs (64 to 78 atoms): 78 to 1,114 s each on 16 vCPUs (AMD EPYC, Intel Xeon).", "rev-vdW-DF2 single point on a slab, with a search for lower electronic states, 3 runs (64 to 78 atoms): 122 to 379 s each on 16 vCPUs (AMD EPYC, Intel Xeon).", "r²SCAN+rVV10 single point on a slab, with a search for lower electronic states, 2 runs (64 to 78 atoms): 151 to 193 s each on 16 vCPUs (AMD EPYC).", "optB88-vdW single point on a slab, with a search for lower electronic states, 2 runs (64 to 78 atoms): 45 to 141 s each on 16 vCPUs (AMD EPYC, Intel Xeon).", "RPBE single point on a slab, with a search for lower electronic states, 2 runs (64 to 78 atoms): 29 to 52 s each on 16 vCPUs (AMD EPYC).", "rev-vdW-DF2 force constants of an adsorbate by finite differences in the DFT code, 3 runs (78 atoms): 1,240 to 2,309 s each on 16 vCPUs (AMD EPYC, Intel Xeon)."]}